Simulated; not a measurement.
{"formula": "CsMo3O9", "space_group": "C2/m", "property": "Bader charges", "method": {"name": "r²SCAN+U (U = 2.7 eV on Mo), with Bader's analysis of the density", "program": "our DFT code", "known_error": "In our tests on over 100 crystals, our DFT code's and VASP's mean charges of an element differed by 0.01 e in the median, and by about 0.3 e at most, in perchlorates, where our DFT code's match a calculation with all the electrons."}, "notes": ["Sites are numbered by element in the order of the structure's list, and are given only where an element's atoms differ by 0.05 e or more.", "A Bader charge is not an oxidation state: in a salt it's usually smaller, and in an alloy it also counts how the atoms share the space.", "Our own script averages the atoms' charges, and gives any maximum of the density on a bond between two like atoms of a non-metal or metalloid to those atoms.", "The remaining notes are on the crystal's structure and ground state.", "A real form can lie above another if it is made at high pressure or temperature. DFT can also misrank two forms, as r²SCAN puts rutile above anatase, and hcp Co above bcc.", "r²SCAN+U can choose the wrong magnetic order, or give one to a crystal that really has none."], "caution": "The crystal's structure or ground state is in some doubt; see the notes after the results.", "values": {"mean_charges_e": {"Cs": 0.93, "Mo": 2.74, "O": -1.02}, "charges_of_unlike_sites_e": {"O1": -1.07, "O2": -1.03, "O3": -0.88, "O4": -0.89, "O5": -1.24, "O6": -1.19, "O7": -0.83}, "mean_basin_volumes_Å3": {"Cs": 36.9, "Mo": 9.4, "O": 15.2}}, "structure": {"cell": {"a": 16.443, "b": 7.68, "c": 6.435, "beta": 94.21}, "sites": [["Cs", "4i", 0.1987, 0, 0.8253], ["Mo", "4i", 0.3911, 0, 0.3525], ["Mo", "8j", 0.0531, 0.2394, 0.2702], ["O", "4g", 0, 0.2451, 0], ["O", "4i", 0.0322, 0, 0.2959], ["O", "4i", 0.2997, 0, 0.4605], ["O", "4i", 0.3669, 0, 0.0908], ["O", "4i", 0.4647, 0, 0.6915], ["O", "8j", 0.0731, 0.2643, 0.5913], ["O", "8j", 0.1519, 0.2315, 0.2195]], "relaxed_in": "r²SCAN+U (U = 2.7 eV on Mo)", "starting_structure": "a measured one from the Crystallography Open Database"}, "ground_state": {"method": "r²SCAN+U", "program": "our DFT code", "energy_above_hull_meV_per_atom": 34, "magnetic_order": "antiferromagnetic"}, "notes_on_the_results": {"notes": ["The remaining notes are on the crystal's structure and ground state.", "The crystal lies 34 meV per atom above another structure of this formula, one from our own calculations in space group P2_1.", "Where a spin is spread over several atoms, as here, the gap in r²SCAN+U was mostly from a tenth to nearly all of HSE06's in our tests."]}, "run_times": {"this_property": ["Our DFT code, r²SCAN+U single point with Bader charges (26 atoms, 96 k-points, spin-polarised): 98 s on 16 vCPUs (AMD EPYC)."]}}